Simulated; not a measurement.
{"formula": "MnPt2Ga2", "space_group": "Pmmn", "property": "Bader charges", "method": {"name": "r²SCAN, with Bader's analysis of the density", "program": "our DFT code", "known_error": "In our tests on over 100 crystals, our DFT code's and VASP's mean charges of an element differed by 0.01 e in the median, and by about 0.3 e at most, in perchlorates, where our DFT code's match a calculation with all the electrons."}, "notes": ["Sites are numbered by element in the order of the structure's list, and are given only where an element's atoms differ by 0.05 e or more.", "A Bader charge is not an oxidation state: in a salt it's usually smaller, and in an alloy it also counts how the atoms share the space.", "Our own script averages the atoms' charges, and gives any maximum of the density on a bond between two like atoms of a non-metal or metalloid to those atoms.", "Electrons between the atoms, as in an electride, count as an atom's unless the density has a maximum there.", "The values leave out spin–orbit coupling.", "The remaining notes are on the crystal's structure and ground state.", "r²SCAN can give a metal moments that are too large, or that the real one lacks, and can choose the wrong order."], "structure": {"origin_choice": 2, "cell": {"a": 4.05, "b": 4.238, "c": 9.553}, "sites": [["Mn", "2a", 0.25, 0.25, 0.1838], ["Pt", "2b", 0.25, 0.75, 0.3429], ["Pt", "2b", 0.25, 0.75, 1], ["Ga", "2a", 0.25, 0.25, 0.4912], ["Ga", "2a", 0.25, 0.25, 0.8226]], "relaxed_in": "r²SCAN", "starting_structure": "a calculated one from the Alexandria database"}, "values": {"mean_charges_e": {"Mn": 0.98, "Pt": -1.15, "Ga": 0.67}, "charges_of_unlike_sites_e": {"Pt1": -1.39, "Pt2": -0.92, "Ga1": 0.69, "Ga2": 0.64}, "mean_basin_volumes_Å3": {"Mn": 11.5, "Pt": 21.6, "Ga": 13.6}}, "ground_state": {"method": "r²SCAN", "program": "our DFT code", "energy_above_hull_meV_per_atom": 51, "magnetic_order": "ferromagnetic"}, "run_times": {"this_property": ["Our DFT code, r²SCAN single point with Bader charges (10 atoms, 560 k-points, spin-polarised): 46 s on 16 vCPUs (AMD EPYC)."]}}